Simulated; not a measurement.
{"formula": "Ag2GeBr4", "space_group": "Fdd2", "property": "Bader charges", "method": {"name": "r²SCAN+rVV10, with Bader's analysis of the density", "program": "our DFT code", "known_error": "In our tests on over 100 crystals, our DFT code's and VASP's mean charges of an element differed by 0.01 e in the median, and by about 0.3 e at most, in perchlorates, where our DFT code's match a calculation with all the electrons."}, "notes": ["A Bader charge is not an oxidation state: in a salt it's usually smaller, and in an alloy it also counts how the atoms share the space.", "Our own script averages the atoms' charges, and gives any maximum of the density on a bond between two like atoms of a non-metal or metalloid to those atoms.", "The remaining notes are on the crystal's structure and ground state.", "r²SCAN+rVV10 puts Cu's and Ag's filled d levels too high, so such a compound's gap is typically 1 to 2 eV too narrow, and can close."], "caution": "The crystal's structure or ground state is in some doubt; see the notes after the results.", "values": {"mean_charges_e": {"Ag": 0.53, "Ge": 0.99, "Br": -0.51}, "mean_basin_volumes_Å3": {"Ag": 20.1, "Ge": 17.6, "Br": 32.4}}, "structure": {"cell": {"a": 13.21, "b": 14.013, "c": 8.128}, "sites": [["Ag", "16b", 0.014, 0.2503, 0], ["Ge", "8a", 0, 0, 0.2757], ["Br", "16b", 0.1247, 0.4218, 0.989], ["Br", "16b", 0.1249, 0.4121, 0.5002]], "relaxed_in": "r²SCAN+rVV10", "starting_structure": "a calculated one from the Alexandria database"}, "ground_state": {"method": "r²SCAN+rVV10", "program": "our DFT code", "energy_above_hull_meV_per_atom": 27, "magnetic_order": "none"}, "notes_on_the_results": {"notes": ["The remaining notes are on the crystal's structure and ground state.", "The crystal's relaxation moved far from the starting structure."]}, "run_times": {"this_property": ["Our DFT code, r²SCAN+rVV10 single point with Bader charges (14 atoms, 5×5×5 k-mesh): 24 s on 16 vCPUs (Intel Xeon)."]}}